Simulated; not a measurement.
{"formula": "RbAgH2Cl4", "space_group": "I222", "property": "spin–orbit splittings at the band edges", "method": {"name": "r²SCAN with spin–orbit coupling", "program": "dft", "known_error": "In our tests on 11 semiconductors with no atom heavier than tellurium, r²SCAN's split-off energies were typically 5% under the measured ones (in Carrier and Wei, arXiv:cond-mat/0403409), while its gaps are usually too narrow, and its spin splittings have had only one test against measurement (Sakano et al., arXiv:1205.3005)."}, "notes": ["The bands, and so the gap, were made self-consistent with spin–orbit coupling, with no atom moved.", "Coordinates of k are in the reciprocal axes of the conventional cell.", "The remaining notes are on the crystal's structure and ground state.", "r²SCAN+rVV10 puts Cu's and Ag's filled d levels too high, so such a compound's gap is typically 1 to 2 eV too narrow, and can close."], "values": {"r²SCAN_gap_without_the_coupling_eV": 3.78, "r²SCAN_gap_with_the_coupling_eV": 3.75, "valence_top_at": "zone-boundary point k = (0, 0, 1)", "conduction_bottom_at": "Γ", "valence_spin_splitting_meV": 0, "valence_spin_splitting_coefficient_α_eV_Å": 0.07, "conduction_spin_splitting_meV": 0, "conduction_spin_splitting_coefficient_α_eV_Å": "under 0.05"}, "structure": {"cell": {"a": 5.975, "b": 7.482, "c": 8.161}, "sites": [["Rb", "2a", 0, 0, 0], ["Ag", "2c", 0, 0, 0.5], ["H", "4j", 0, 0.5, 0.184], ["Cl", "8k", 0.1941, 0.3611, 0.8093]], "relaxed_in": "r²SCAN+rVV10", "starting_structure": "a calculated one from the Alexandria database"}, "ground_state": {"method": "r²SCAN+rVV10", "program": "dft", "energy_above_hull_meV_per_atom": 32, "magnetic_order": "none"}, "notes_on_the_results": {"notes": ["Without the coupling, neither edge is a threefold level that lies clear of the other bands, so no split-off energy is given.", "Spins at the valence edge: the band's two branches lie within 1 meV of each other. Near the zone-boundary point k = (0, 0, 1) they part by 2αk, with a linear coefficient α of 0.07 eV Å along [0 0 1], 0.05 along [0 1 0], and next to nothing at right angles to both. The spins turn the opposite way to k as k goes round the point, in Dresselhaus's pattern. Their component along any one axis makes up at most 63% of their squared length, with each direction of k weighted by its splitting squared. Rashba's pattern makes up 0% of the spins' squared length, with the same weights.", "Spins at the conduction edge: the band's two branches lie within 1 meV of each other. Near Γ they have no splitting that is linear in k, or one with a coefficient under 0.05 eV Å."]}, "run_times": {"this_property": ["r²SCAN single point, 2 runs (8 atoms): 13 s (45 k-points) and 31 s (256 k-points) on 4 vCPUs (Intel Xeon).", "r²SCAN single point with band energies, 2 runs (8 atoms, 45 k-points): 7 s (bands at 8 k-points) and 12 s (bands at 75 k-points) on 4 vCPUs (Intel Xeon).", "r²SCAN+SOC single point with band energies (8 atoms, 45 k-points, with a search for the band edges over many further k-points): 20 s on 16 vCPUs (Intel Xeon).", "Together these used 9.5 vCPU-minutes."]}}